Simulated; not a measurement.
{"formula": "CdIn2Cl2F2", "space_group": "C2/m", "property": "electric field gradients and quadrupole couplings", "method": {"name": "r²SCAN+rVV10", "program": "dft", "known_error": "In our tests on 74 crystals, 83 quadrupole couplings of various elements lay typically 10% from the measured ones, and within 25% four times in five, though small ones can be far off."}, "notes": ["The gradients are for atoms at rest. Vzz is the tensor's principal value of largest size. A coupling is the size of eQVzz/h, for the isotope's tabulated quadrupole moment Q (Stone, IAEA, INDC(NDS)-0833, 2021).", "Spin–orbit coupling is left out, which can move the gradients at and beside In. In our tests it moved some heavy elements' by next to nothing, and Bi's in Bi₂Se₃ by over half.", "The remaining notes are on the crystal's structure and ground state.", "The gap of a halide in r²SCAN+rVV10 is typically 25 to 35% too narrow, by our tests."], "caution": "Some of these results are doubtful; see the notes after them.", "values": {"sites": {"Cd": {"Vzz_1e21_V_per_m2": 2.81, "asymmetry": 0.68}, "In": {"Vzz_1e21_V_per_m2": -7.62, "asymmetry": 0.47, "isotope": "115In", "quadrupole_coupling_size_MHz": 142, "highest_NQR_line_MHz": 23.3}, "Cl": {"Vzz_1e21_V_per_m2": -4.41, "asymmetry": 0.82, "Vzz_axis": "at 86° to its shortest bond (to Cd)", "isotope": "35Cl", "quadrupole_coupling_size_MHz": 8.72, "highest_NQR_line_MHz": 4.82}, "F": {"Vzz_1e21_V_per_m2": 1.59, "asymmetry": 0.86}}}, "structure": {"cell": {"a": 12.796, "b": 3.742, "c": 7.025, "beta": 108.64}, "sites": [["Cd", "2a", 0, 0, 0], ["In", "4i", 0.2139, 0, 0.73], ["Cl", "4i", 0.4809, 0, 0.7366], ["F", "4i", 0.1856, 0, 0.0556]], "relaxed_in": "r²SCAN+rVV10", "starting_structure": "a calculated one from the Alexandria database"}, "ground_state": {"method": "r²SCAN+rVV10", "program": "dft", "energy_above_hull_meV_per_atom": 31, "magnetic_order": "none"}, "notes_on_the_results": {"notes": ["By Löwdin's projections, Cl's p orbital along the axis of Vzz holds 1.88 electrons, and the two across it 1.85 each on average. These counts move charge from anions to cations, so they compare only between sites with like neighbours, and to about 0.03 electron. In our tests an imbalance of under 0.2 electron followed the gradient poorly.", "Where the asymmetry is near 1, Vzz's sign and axis say little."]}, "run_times": {"this_property": ["r²SCAN+rVV10 single point with electric field gradients (7 atoms, 240 k-points): 7 s on 4 vCPUs (AMD EPYC).", "r²SCAN+rVV10 single point (7 atoms, 240 k-points): 9 s on 4 vCPUs (AMD EPYC).", "Together these used 64 vCPU-seconds."]}}